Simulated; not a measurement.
{"formula": "LiH3As2O7", "space_group": "C2/m", "property": "Seebeck coefficient against doping and temperature", "of": {"carriers": "electrons"}, "method": {"name": "Boltzmann equation at a constant relaxation time, on r²SCAN's bands with spin–orbit coupling", "program": "The DFT code and BoltzTraP2 26.3.1", "known_error": "In our only tests with gaps over 1 eV in r²SCAN, on three oxides and TiCoSb, whose gaps reach 2.2 eV, it fell short of all 14 measured coefficients, typically by a third."}, "notes": ["BoltzTraP2 interpolated the bands from 107 k-points that symmetry leaves distinct, and misses further points near the edges by about 2 meV.", "Each mass is that of one parabolic band with as many electrons and the same conductivity or Seebeck coefficient.", "The values without an axis are for grains of all orientations side by side. In so low a symmetry the axes are the conductivity's principal ones, which are found anew at each doping and temperature.", "While one sign of carrier conducts, the coefficient depends on how the relaxation time changes with energy, and not on its length. The second set of values has scattering in proportion to the density of states, which in doped crystals missed measurements by more, nearly always falling short, and sometimes had the wrong sign.", "The highest power factor is sought among the dopings of 10¹⁷ to 10²¹ per cm³ that give the coefficient the carriers' own sign, and leave the Fermi level within 0.5 eV of the gap.", "Doping only moves the Fermi level in the static crystal's bands, which is crude at 10²¹ per cm³. Phonon drag and polarons are left out, and whether the crystal can be so doped or so heated isn't calculated.", "The remaining notes are on the crystal's structure and ground state.", "The gap in r²SCAN is typically 20 to 30% too narrow, by our tests."], "caution": "Some of these results are doubtful; see the notes after them.", "structure": {"cell": {"a": 11.465, "b": 9.175, "c": 5.62, "beta": 115.52}, "sites": [["Li", "4g", 0, 0.1512, 0], ["H", "4i", 0.3121, 0, 0.6743], ["H", "8j", 0.1309, 0.1522, 0.5058], ["As", "4h", 0, 0.3472, 0.5], ["As", "4i", 0.2707, 0, 0.0443], ["O", "4i", 0.1336, 0, 0.0674], ["O", "4i", 0.2325, 0, 0.7106], ["O", "4i", 0.4233, 0, 0.5902], ["O", "8j", 0.0747, 0.2197, 0.3709], ["O", "8j", 0.1368, 0.346, 0.8389]], "relaxed_in": "r²SCAN", "starting_structure": "a measured one from the Crystallography Open Database"}, "values": {"net_doping_per_cm3": [1e+18, 1e+19, 1e+20, 1e+21], "seebeck_coefficient_microvolt_per_K": {"300 K": [-416, -224, -75, null], "600 K": [-507, -311, -135, null], "900 K": [-561, -364, -179, null]}, "seebeck_coefficient_with_scattering_by_density_of_states_microvolt_per_K": {"300 K": [-365, -179, -47, null], "600 K": [-455, -261, -92, null], "900 K": [-507, -310, -129, null]}, "seebeck_coefficient_by_axis_microvolt_per_K": {"best conducting": {"300 K": [-416, -225, -76, null], "600 K": [-508, -312, -135, null], "900 K": [-562, -365, -180, null]}, "second": {"300 K": [-416, -224, -75, null], "600 K": [-507, -311, -134, null], "900 K": [-561, -364, -178, null]}, "third": {"300 K": [-416, -224, -75, null], "600 K": [-507, -311, -134, null], "900 K": [-561, -364, -178, null]}}, "conductivity_over_relaxation_time_1e18_per_ohm_m_s": {"300 K": [0.05, 0.5, 4.7, null], "600 K": [0.048, 0.47, 4.5, null], "900 K": [0.045, 0.45, 4.3, null]}, "conductivity_over_relaxation_time_by_axis_1e18_per_ohm_m_s": {"best conducting": {"300 K": [0.052, 0.52, 4.9, null], "600 K": [0.05, 0.5, 4.8, null], "900 K": [0.048, 0.47, 4.6, null]}, "second": {"300 K": [0.05, 0.5, 4.7, null], "600 K": [0.048, 0.47, 4.5, null], "900 K": [0.045, 0.45, 4.3, null]}, "third": {"300 K": [0.048, 0.47, 4.4, null], "600 K": [0.045, 0.45, 4.3, null], "900 K": [0.043, 0.43, 4.1, null]}}, "fermi_level_above_the_conduction_band_bottom_eV": {"300 K": [-0.06, 0.01, 0.13, null], "600 K": [-0.18, -0.05, 0.12, null], "900 K": [-0.31, -0.13, 0.08, null]}, "conductivity_mass_in_electron_masses": {"300 K": [0.56, 0.57, 0.6, null], "600 K": [0.59, 0.59, 0.62, null], "900 K": [0.62, 0.63, 0.65, null]}, "seebeck_mass_in_electron_masses": {"300 K": [0.55, 0.55, 0.56, null], "600 K": [0.56, 0.56, 0.57, null], "900 K": [0.56, 0.56, 0.57, null]}, "highest_power_factor_over_relaxation_time_1e10_W_per_m_K2_s": {"300 K": 3.0, "600 K": 8.2, "900 K": 14}, "doping_at_that_power_factor_per_cm3": {"300 K": 4e+19, "600 K": 1e+20, "900 K": 2e+20}, "seebeck_coefficient_at_that_power_factor_microvolt_per_K": {"300 K": -130, "600 K": -137, "900 K": -141}, "gap_of_these_bands_eV": 4.43}, "ground_state": {"method": "r²SCAN", "program": "dft", "energy_above_hull_meV_per_atom": 0, "magnetic_order": "none"}, "notes_on_the_results": {"notes": ["The bands have a gap of 4.43 eV, against a gap of 4.43 eV without spin–orbit coupling.", "Within 0.3 eV of their bottom, the conduction bands have minima at Γ (one valley).", "A null Seebeck coefficient at one doping is where the Fermi level would lie over 0.5 eV beyond the gap, which wasn't calculated."]}, "run_times": {"this_property": ["r²SCAN+SOC single point with band energies, 3 runs (26 atoms, 36 k-points): from 22 s (bands at 12 k-points) to 77 s (bands at 91 k-points) on 16 vCPUs (Intel Xeon), summing to 2.4 min.", "BoltzTraP2, band interpolation and Boltzmann transport (26 atoms, 14 bands, 107 irreducible k-points): 4 s on 4 vCPUs (AMD EPYC).", "BoltzTraP2, band interpolation and search for valleys (26 atoms, 14 bands, 107 irreducible k-points): 2 s on 4 vCPUs (AMD EPYC).", "Together these used 39 vCPU-minutes."]}}